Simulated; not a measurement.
{"formula": "Y2MgRhO6", "space_group": "P2_1/c", "property": "band gap and magnetic moments under pressure", "method": {"name": "r²SCAN, from cells of slightly less and more volume with the shape and atoms relaxed, at 0 K", "program": "dft", "known_error": "In our tests of r²SCAN on nine mostly stiff crystals without moments, the gap's dE/d ln V was on average 1.0 eV from the measured one and its dE/dP 7 meV per GPa, though a soft crystal's error per GPa can be many times that, and those tests say nothing of a magnet's slopes."}, "notes": ["The remaining notes are on the crystal's structure and ground state.", "r²SCAN can choose the wrong magnetic order, or give one to a crystal that really has none."], "caution": "Some of these results are doubtful; see the notes after them.", "values": {"gap_slope_with_pressure_meV_per_GPa": -3.9, "gap_slope_with_log_volume_eV": 0.69, "least_direct_gap_slope_with_log_volume_eV": 0.7, "log_moment_slope_with_log_volume": 0.4, "hydrostatic_bulk_modulus_GPa": 178}, "structure": {"cell": {"a": 5.295, "b": 5.64, "c": 9.279, "beta": 125.14}, "sites": [["Y", "4e", 0.2703, 0.0728, 0.7474], ["Mg", "2a", 0, 0, 0], ["Rh", "2d", 0.5, 0, 0.5], ["O", "4e", 0.1378, 0.0404, 0.2537], ["O", "4e", 0.2491, 0.6952, 0.0597], ["O", "4e", 0.3773, 0.2015, 0.0598]], "relaxed_in": "r²SCAN", "starting_structure": "a calculated one from the Open Quantum Materials Database"}, "ground_state": {"method": "r²SCAN", "program": "dft", "energy_above_hull_meV_per_atom": 20, "band_gap_eV": 0.27, "magnetic_order": "antiferromagnetic"}, "notes_on_the_results": {"notes": ["With 1% less and more volume (steps of 0.01 in ln V), and the shape and atoms relaxed, in the same magnetic order, the pressure changes by +1.82 and −1.73 GPa, which is a bulk modulus of 178 GPa. Each 1% of volume changes a by 0.38%, b by 0.22% and c by 0.40%, and the angles too.", "The r²SCAN gap changes by −7 meV when squeezed and by +7 meV when stretched, so dE/d ln V is 0.69 eV and dE/dP is −3.9 meV per GPa.", "The gap stays direct, so the least direct gap has nearly the same slope.", "The integral of the spin density's size, which is 0.10 μB per atom, changes by −0.41% when squeezed and by +0.39% when stretched, so d ln m/d ln V is 0.40.", "A slope of under 1 eV in the volume is within the method's error, so even its sign is unsure.", "The remaining notes are on the crystal's structure and ground state.", "Without a U, the gap in r²SCAN of a compound with moments on an open d shell can be several times too narrow.", "The ground state leaves out spin–orbit coupling, which is strong on Rh, and can change or remove the moments, and with them the order and any gap."]}, "run_times": {"this_property": ["r²SCAN relaxation in a fixed cell, 9 runs (40 atoms, 96 k-points, spin-polarised): from 32 s (2 steps) to 1.7 min (4 steps) on 16 vCPUs (AMD EPYC), summing to 8.9 min.", "r²SCAN single point with band energies, 3 runs (40 atoms, 96 k-points, bands at 117 k-points, spin-polarised): 85 s to 1.7 min each on 16 vCPUs (AMD EPYC), summing to 4.6 min.", "Together these used 3.6 vCPU-hours."]}}